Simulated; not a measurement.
{"formula": "C8H5ClN2O6", "space_group": "P-1", "property": "refractive index and optical absorption", "method": {"name": "r²SCAN+rVV10 by independent particles, moved to HSE06's gap, without excitons, local fields, phonons or spin–orbit coupling", "program": "dft", "known_error": "In our tests on three crystals of molecules or rare-gas atoms the refractive index was 6 to 9% too high, partly because their relaxed cells are denser than the measured ones."}, "notes": ["Local fields, which are strong in a molecule or a molecular ion, would lower the index most along its bonds, and can halve the birefringence, though they hardly changed a carbonate's.", "The onsets rest on HSE06's gap, which is too narrow in such crystals, and leave out excitons, which lower a real edge and so take back much of that error, or reverse it. In our two tests, that gap lay 0.3 and 0.4 eV above the measured edge of absorption.", "Coordinates of k are in the reciprocal axes of the conventional cell.", "The remaining notes are on the crystal's structure and ground state.", "In a crystal of molecules, the gap in r²SCAN+rVV10 was typically 35 to 45% narrower than by G₀W₀ in our tests."], "values": {"refractive_index_at_long_wavelengths": 1.79, "electronic_permittivity": 3.22, "refractive_index_at_589_nm": 1.85, "refractive_index_at_589_nm_by_polarisation": {"at 46° from c": 1.62, "at 53° from c": 1.9, "at 39° from a": 2.0}, "birefringence_at_long_wavelengths": 0.334, "birefringence_at_589_nm": 0.381, "abbe_number": 19, "onset_of_direct_absorption_at_1_per_μm_eV": 3.89, "onset_above_band_gap_eV": 0.02, "onset_of_direct_absorption_at_10_per_μm_eV": 3.96, "direct_absorption_at_589_nm_per_μm": 0, "efficiency_of_an_ideal_solar_cell_0.5_μm_thick_by_direct_absorption_percent": 0.1}, "structure": {"cell": {"a": 4.744, "b": 9.321, "c": 11.228, "alpha": 73.33, "beta": 87.3, "gamma": 87.13}, "sites": [["C", "2i", -0.0023, 0.3063, 0.3784], ["C", "2i", 0.0592, 0.456, 0.3186], ["C", "2i", 0.0795, 0.476, 0.7911], ["C", "2i", 0.1911, 0.7692, 0.6702], ["C", "2i", 0.2707, 0.5476, 0.8404], ["C", "2i", 0.2748, 0.0002, 0.169], ["C", "2i", 0.3253, 0.6965, 0.7796], ["C", "2i", 0.4643, 0.2283, 0.1671], ["H", "2i", 0.0587, 0.0337, 0.1889], ["H", "2i", 0.2303, 0.8849, 0.6216], ["H", "2i", 0.3192, 0.8832, 0.2168], ["H", "2i", 0.3113, 0.0232, 0.0689], ["H", "2i", 0.3735, 0.4875, 0.9253], ["O", "2i", 0.0116, 0.881, 0.4372], ["O", "2i", 0.1929, 0.2235, 0.8406], ["O", "2i", 0.1897, 0.7038, 0.0755], ["O", "2i", 0.3038, 0.296, 0.0873], ["O", "2i", 0.3554, 0.2563, 0.5197], ["O", "2i", 0.4711, 0.081, 0.218], ["N", "2i", 0.023, 0.3184, 0.8576], ["N", "2i", 0.1237, 0.2216, 0.4959], ["Cl", "2i", 0.2749, 0.5613, 0.3746]], "relaxed_in": "r²SCAN+rVV10", "starting_structure": "a measured one from the Crystallography Open Database"}, "ground_state": {"method": "r²SCAN+rVV10", "program": "dft", "energy_above_hull_meV_per_atom": 556, "magnetic_order": "none"}, "notes_on_the_results": {"notes": ["Every transition is moved up by 0.97 eV, which makes the least direct gap 3.88 eV, as in HSE06. That is also its band gap, to within 0.02 eV.", "The transition across r²SCAN+rVV10's least direct gap, at the zone-boundary point k = (0.5, 0, 0), is forbidden or nearly so: its Kane energy 2|p|²/m is under 0.01 eV. The first transition at that point whose mean Kane energy is 1 eV or more lies 1.00 eV higher. But absorption is strong just above that gap, so the transition across the least direct gap doesn't describe the edge.", "Some polarisation reaches 1 per μm at 3.88 eV, and at 4.07 eV all of them do, a spread of 0.18 eV. The first polarisation lies at 44° from b and the last at 44° from a, 80° apart.", "Up to 11 eV, the mean ε₂, smoothed by 0.1 eV, has peaks of 1.7 at 4.5 eV, 4.1 at 5.3 eV, 4.1 at 6.0 eV and 1.3 at 8.0 eV."]}, "run_times": {"this_property": ["HSE06 single point with band energies (44 atoms, 24 k-points, bands at 5 k-points): 32 s on 32 vCPUs (AMD EPYC).", "r²SCAN+rVV10 single point with independent-particle optics (44 atoms, 36 k-points, 18-point k-mesh for the optics, 202 bands, k·p interpolation between the k-points): 56 s on 16 vCPUs (Intel Xeon).", "r²SCAN+rVV10 single point with independent-particle optics (44 atoms, 36 k-points, 1 k-point for the optics, 64 empty bands): 52 s on 16 vCPUs (Intel Xeon).", "Together these used 46 vCPU-minutes."]}}